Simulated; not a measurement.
{"layers_of": "cod", "formula": "C8H12", "series": "Only the coverage changes.", "abbreviations": {"cod": "1,5-cyclooctadiene, C8H12"}, "face": "Rh(100)", "about": "Part of a network of reactions for the thermal atomic layer deposition of Rh on itself. The slab was cut from the crystal at rev-vdW-DF2's lattice (a = 3.811 Å), and is 7.6 Å thick, with its lowest 60% of atoms held. In rev-vdW-DF2 its surface energy is 14% above that of the lowest face that was tried, (111). In rev-vdW-DF2's tests of this slab with Cl, CO and an adatom, a finer k-mesh than the energies' moved an energy of adsorption by up to 0.01 eV (0.6%), a wider cell (where the site was the same) by 0.007 eV (0.4%), and more held layers by 0.02 eV (1.1%), where the percentages are of those energies' mean size.", "method": "Plane-wave PAW DFT in our DFT code. rev-vdW-DF2 made the structures and vibrations, from starts that learned potentials proposed, and r²SCAN+rVV10, optB88-vdW and RPBE are single points on those structures. optB88-vdW is close kin to rev-vdW-DF2, so their agreement shows little. RPBE has no dispersion, so it binds large fragments too weakly, to the slab and to each other. A star marks what is adsorbed. Energies are electronic, with no zero-point energy unless they say so. PET-MAD ran with D3 dispersion. The slab is Rh80, with its lowest 48 atoms held, in a cell of 1.16 nm² by 27.5 Å, with a dipole correction. Its k-mesh is 2×2 shifted for structures and 3×3 for energies, which are extrapolated from a Gaussian smearing of 0.2 eV. Each energy had a search for lower electronic states. rev-vdW-DF2's also tested for a magnet, and the other methods have spin only where it found one. Each layer is the lowest that was found with every copy whole and touching the slab, and with no atom of the slab over about 1.8 Å from its site. It has to repeat with the cell, so an order that doesn't fit is missed. Copies may not come within bonding distance, of about 1.25 single bonds, except by metal, Si or B atoms, or as bare P. Nothing here tests a layer against breaking up, or against a compound of the film. The cell holds only a few copies, and some counts can't pack evenly in it. So where the binding jumps, and by how much, depends on the cell as well as on the ligand. ", "known_errors": ["Against 9 binding energies of H, O and small molecules on Ru, Rh and Ir, derived from measurements, the mean absolute error was 0.33 eV (29% of the mean size) in rev-vdW-DF2, 0.49 (43%) in r²SCAN+rVV10, 0.33 (29%) in optB88-vdW and 0.29 (25%) in RPBE. In rev-vdW-DF2, all of them were too strong. RPBE's error is mostly that of NH₃ and two alkanes, which it binds too weakly or not at all. In rev-vdW-DF2, 7 differences between them of over 0.2 eV (0.61 on average) were 25% off, and 100% had the right sign. So rev-vdW-DF2 missed our pass mark (0.2 eV and 25%, with differences under 50% off and 85% right in sign). Trends between faces are barely tested. No measured case had a halogen, a precursor or a large ligand, or was on Mo or a compound.", "Against the 7 densest layers seen in vacuum on Ru and Rh, the mean absolute error was 0.10 of a layer (17% of the mean size) in rev-vdW-DF2, 0.14 (23%) in r²SCAN+rVV10, 0.10 (17%) in optB88-vdW and 0.08 (14%) in RPBE. Ours end where one more molecule binds by under 30 kT, partly at assumed temperatures, and Cl's and Br's were 56% and 31% too dense in rev-vdW-DF2, though slow sticking may limit the measured ones. Against 2 measured falls of binding with coverage on Ru, the mean absolute error was 0.18 eV (41% of the mean size) in rev-vdW-DF2, 0.15 (34%) in r²SCAN+rVV10, 0.18 (40%) in optB88-vdW and 0.07 (16%) in RPBE. So rev-vdW-DF2 met our pass mark (20% in the layers, and 0.2 eV and 50% in the falls). No measured case was of a large ligand, or on Mo or a compound.", "For 42 random fragments and faces, a search twice as long from another seed differed by 0.010 eV a copy on average over 216 counts (4% of their mean change with coverage), and 0.24 at worst, where no atom of the slab had moved by over 0.8 Å. Where one had, it was 0.037 eV a copy on average over 69 counts (11% of their mean change with coverage), and 0.23 at worst.", "In 54 random cases with no spin in the narrower cells, VASP's r²SCAN+rVV10 gave the changes in a copy's mean energy with coverage within 0.011 eV of this program's on average (2.4% of their mean size), and 0.05 eV at worst."], "search": "At each count the learned potential PET-MAD began 80 to 96 relaxations, of ordered and random arrangements and of changes to the lowest. Another learned potential also ranked the lowest, with short anneals. DFT relaxed up to 5 of each count, and a lower one may exist.", "reaction": "cod(g) → cod*", "how_to_read": "A further copy's energy is the mean for those added since the row before. Structures have z from the clean slab's highest atom, and leave out H. Distances between copies leave out H.", "clean_face_in_rev-vdW-DF2": {"sides_Å": [[10.78, 0.0], [0.0, 10.78]], "repeats_of_its_smallest_cell": 16, "work_function_eV": 5.37, "highest_atoms_Å": "Rh 1.35 1.35 -1.82; Rh 1.35 4.04 -1.82; Rh 1.35 6.74 -1.82; Rh 1.35 9.43 -1.82; Rh 4.04 1.35 -1.82; Rh 4.04 4.04 -1.82; Rh 4.04 6.74 -1.82; Rh 4.04 9.43 -1.82; Rh 6.74 1.35 -1.82; Rh 6.74 4.04 -1.82; Rh 6.74 6.74 -1.82; Rh 6.74 9.43 -1.82; Rh 9.43 1.35 -1.82; Rh 9.43 4.04 -1.82; Rh 9.43 6.74 -1.82; Rh 9.43 9.43 -1.82; Rh 0.00 0.00 0.00; Rh 0.00 2.70 0.00; Rh 0.00 5.39 0.00; Rh 0.00 8.09 0.00; Rh 2.70 0.00 0.00; Rh 2.70 2.70 0.00; Rh 2.70 5.39 0.00; Rh 2.70 8.09 0.00; Rh 5.39 0.00 0.00; Rh 5.39 2.70 0.00; Rh 5.39 5.39 0.00; Rh 5.39 8.09 0.00; Rh 8.09 0.00 0.00; Rh 8.09 2.69 0.00; Rh 8.08 5.39 0.00; Rh 8.09 8.09 0.00"}, "layers": [{"copies": 1, "per_nm²": 0.9, "each_further_copy_eV": {"rev-vdW-DF2": -2.36, "r²SCAN+rVV10": -2.82, "optB88-vdW": -2.28, "RPBE": -0.3, "range": "2.52 eV, 130% of their mean size (0.54 eV without RPBE)", "signs": "agree"}, "in_rev-vdW-DF2": {"copies_by_their_bonds": {"C to 1 Rh (×4)": 1}, "bonds_to_the_slab_Å": {"C–Rh": "2.12 to 2.16"}, "mean_bader_charge_e": -0.15, "work_function_eV": 4.41, "largest_move_of_a_slab_atom_Å": 0.08, "structure_Å": "C 7.83 -0.57 2.06; C 7.86 -2.04 2.12; C 8.71 -2.74 3.17; C 10.20 -3.05 2.92; C 11.05 -2.13 2.06; C 11.02 -0.67 2.12; C 10.17 0.04 3.17; C 8.68 0.34 2.92"}}, {"copies": 2, "per_nm²": 1.7, "each_further_copy_eV": {"rev-vdW-DF2": -2.29, "r²SCAN+rVV10": -2.73, "optB88-vdW": -2.26, "RPBE": -0.07, "range": "2.66 eV, 145% of their mean size (0.47 eV without RPBE)", "signs": "agree"}, "mean_of_all_copies_eV": {"rev-vdW-DF2": -2.33, "r²SCAN+rVV10": -2.77, "optB88-vdW": -2.27, "RPBE": -0.19}, "in_rev-vdW-DF2": {"copies_by_their_bonds": {"C to 1 Rh (×4)": 2}, "bonds_to_the_slab_Å": {"C–Rh": "2.12 to 2.15"}, "to_the_nearest_other_copy_Å": "4.29", "mean_bader_charge_e": -0.24, "work_function_eV": 3.92, "largest_move_of_a_slab_atom_Å": 0.08, "structure_Å": "C 7.84 10.22 2.06; C 7.87 8.75 2.12; C 8.71 8.05 3.17; C 10.21 7.75 2.93; C 11.06 8.65 2.06; C 11.03 10.12 2.12; C 10.19 10.82 3.17; C 8.69 11.13 2.93; C 5.65 3.26 2.06; C 5.63 4.72 2.12; C 4.78 5.43 3.17; C 3.29 5.73 2.93; C 2.44 4.82 2.06; C 2.46 3.36 2.12; C 3.31 2.65 3.17; C 4.80 2.35 2.93"}}, {"copies": 3, "per_nm²": 2.6, "each_further_copy_eV": {"rev-vdW-DF2": -0.95, "r²SCAN+rVV10": -1.22, "optB88-vdW": -1.19, "RPBE": 0.75, "range": "1.97 eV, 192% of their mean size (0.27 eV without RPBE)", "signs": "differ, but only by RPBE's"}, "mean_of_all_copies_eV": {"rev-vdW-DF2": -1.87, "r²SCAN+rVV10": -2.25, "optB88-vdW": -1.91, "RPBE": 0.13}, "in_rev-vdW-DF2": {"copies_by_their_bonds": {"C to 1 Rh (×2)": 2, "C to 1 Rh (×4); H to 1 Rh": 1}, "bonds_to_the_slab_Å": {"C–Rh": "2.11 to 2.21", "H–Rh": "1.99"}, "to_the_nearest_other_copy_Å": "3.36 to 3.60", "mean_bader_charge_e": -0.19, "work_function_eV": 3.99, "largest_move_of_a_slab_atom_Å": 0.23, "structure_Å": "C 9.53 1.41 5.00; C 10.56 2.27 5.04; C 11.89 2.06 4.38; C 11.92 2.58 2.91; C 10.75 2.03 2.11; C 10.62 0.56 2.10; C 9.41 -0.03 2.81; C 9.54 0.04 4.36; C 1.62 8.57 5.14; C 0.64 7.66 5.06; C 0.66 6.42 4.21; C 0.08 6.69 2.80; C 0.75 7.87 2.11; C 2.23 7.83 2.08; C 2.99 8.83 2.95; C 2.96 8.48 4.46; C 7.29 5.59 2.06; C 5.86 5.95 2.02; C 4.93 5.42 3.10; C 4.08 4.19 2.84; C 4.69 2.91 2.32; C 6.03 2.46 2.30; C 7.35 3.03 2.73; C 7.72 4.49 3.01"}}, {"copies": 4, "per_nm²": 3.4, "each_further_copy_eV": {"rev-vdW-DF2": -1.66, "r²SCAN+rVV10": -1.83, "optB88-vdW": -1.96, "RPBE": 0.41, "range": "2.37 eV, 162% of their mean size (0.30 eV without RPBE)", "signs": "differ, but only by RPBE's"}, "mean_of_all_copies_eV": {"rev-vdW-DF2": -1.82, "r²SCAN+rVV10": -2.15, "optB88-vdW": -1.92, "RPBE": 0.2}, "in_rev-vdW-DF2": {"copies_by_their_bonds": {"C to 1 Rh (×2)": 4}, "bonds_to_the_slab_Å": {"C–Rh": "2.12"}, "to_the_nearest_other_copy_Å": "3.54", "mean_bader_charge_e": -0.17, "work_function_eV": 4.17, "largest_move_of_a_slab_atom_Å": 0.07, "structure_Å": "C 5.86 9.45 5.16; C 4.96 10.45 5.05; C 3.75 10.39 4.17; C 4.05 10.89 2.73; C 5.22 10.17 2.08; C 5.16 8.70 2.09; C 6.15 7.99 3.01; C 5.74 8.10 4.51; C 8.56 4.03 5.16; C 7.67 3.03 5.05; C 6.46 3.09 4.18; C 6.75 2.59 2.74; C 7.92 3.30 2.08; C 7.86 4.78 2.09; C 8.84 5.49 3.01; C 8.43 5.38 4.51; C 11.26 9.45 5.16; C 10.36 10.44 5.05; C 9.14 10.38 4.17; C 9.44 10.88 2.74; C 10.61 10.17 2.08; C 10.56 8.70 2.09; C 11.55 7.99 3.01; C 11.14 8.10 4.51; C 3.17 4.01 5.16; C 2.26 3.03 5.05; C 1.05 3.10 4.17; C 1.34 2.59 2.73; C 2.52 3.30 2.08; C 2.47 4.78 2.09; C 3.46 5.47 3.01; C 3.06 5.36 4.51"}}, {"copies": 5, "per_nm²": 4.3, "each_further_copy_eV": {"rev-vdW-DF2": 5.17, "r²SCAN+rVV10": 4.66, "optB88-vdW": 5.2, "RPBE": 9.24, "range": "4.58 eV, 75% of their mean size (0.54 eV without RPBE)", "signs": "agree"}, "mean_of_all_copies_eV": {"rev-vdW-DF2": -0.42, "r²SCAN+rVV10": -0.79, "optB88-vdW": -0.5, "RPBE": 2.01}, "in_rev-vdW-DF2": {"copies_by_their_bonds": {"C to 1 Rh (×2)": 4, "C to 1 Rh; C to 2 Rh": 1}, "bonds_to_the_slab_Å": {"C–Rh": "2.08 to 2.52"}, "to_the_nearest_other_copy_Å": "2.87 to 3.11", "mean_bader_charge_e": -0.18, "work_function_eV": 3.92, "largest_move_of_a_slab_atom_Å": 0.21, "structure_Å": "C 5.36 2.02 5.20; C 6.67 2.22 5.39; C 7.40 3.30 4.66; C 7.99 3.05 3.25; C 7.23 2.27 2.21; C 5.89 2.82 2.01; C 4.60 2.45 2.73; C 4.55 2.83 4.24; C 4.22 5.91 5.58; C 5.49 6.12 5.23; C 5.85 6.91 4.02; C 6.03 6.21 2.67; C 4.77 5.64 2.02; C 3.42 6.21 2.17; C 2.75 5.70 3.45; C 3.08 6.44 4.77; C 10.78 7.06 5.45; C 9.95 6.07 5.11; C 9.01 6.16 3.96; C 9.52 5.63 2.60; C 10.60 6.45 1.96; C 10.53 7.89 2.17; C 11.46 8.41 3.25; C 10.90 8.36 4.71; C 1.26 2.01 5.22; C 0.54 0.89 5.33; C -0.79 0.72 4.67; C -0.87 0.32 3.15; C 0.20 0.83 2.21; C 0.21 2.28 2.05; C 1.23 3.05 2.86; C 0.87 3.18 4.37; C 4.48 9.64 5.10; C 5.82 9.52 5.22; C 7.04 9.83 4.38; C 7.07 9.60 2.85; C 5.90 10.31 2.25; C 4.76 9.56 1.94; C 3.46 9.87 2.60; C 3.53 10.26 4.10"}}], "denser_layers": "The search stopped once further copies bound over 3.5 eV more weakly than a lone one on PET-MAD. Beyond 4 in the cell further copies are unbound against cod(g) in every method, so those rows are forced packings. A real layer may saturate well before that.", "unevenness": "In rev-vdW-DF2 these counts lie above patches of a thinner and a denser layer: 3 (0.35 eV a cell). Either the copies gather into islands, or the cell or the search missed a lower arrangement.", "whether_the_methods_agree_on_further_copies": {"margin_eV": 0.05, "on_each_member's_sign": {"agree": 3, "disagree": 2}, "on_each_pair's_order": {"agree": 9, "disagree": 0, "too_close_to_tell": 1}}, "run_times": ["a search for a fragment's layers with the learned potential PET-MAD (180 atoms): 2,288 s on 16 vCPUs (AMD EPYC).", "anneals by molecular dynamics, and relaxations with a learned potential, and not DFT, 5 runs (100 to 180 atoms): 125 to 136 s each on one shared H100.", "relaxations with a learned potential, and not DFT, 5 runs (100 to 180 atoms): 2 to 3 s each on one shared H100.", "rev-vdW-DF2 relaxation of a slab in our DFT code, 21 runs (80 to 180 atoms): 67 to 765 s each on 16 vCPUs (AMD EPYC, Intel Xeon).", "rev-vdW-DF2 single point on a slab in our DFT code, with a search for lower electronic states, 7 runs (80 to 180 atoms): 27 to 850 s each on 16 vCPUs (AMD EPYC, Intel Xeon).", "r²SCAN+rVV10 single point on a slab in our DFT code, with a search for lower electronic states, 6 runs (80 to 180 atoms): 194 to 608 s each on 16 vCPUs (AMD EPYC, Intel Xeon).", "optB88-vdW single point on a slab in our DFT code, with a search for lower electronic states, 6 runs (80 to 180 atoms): 53 to 314 s each on 16 vCPUs (AMD EPYC, Intel Xeon).", "RPBE single point on a slab in our DFT code, with a search for lower electronic states, 6 runs (80 to 180 atoms): 52 to 227 s each on 16 vCPUs (AMD EPYC, Intel Xeon)."]}